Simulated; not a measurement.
{"step": "CH3C(C)CH3* → CH3C(C)CH2* + H*", "face": "RuAl(110)", "about": "Part of a network of reactions for the thermal atomic layer deposition of RuAl on itself. The slab was cut from the crystal at rev-vdW-DF2's lattice (a = 2.993 Å), and is 6.3 Å thick, with its lowest 50% of atoms held and Al and Ru outermost. In rev-vdW-DF2 its surface energy is 42% above that of the lowest face that was tried, (100), at chemical potentials midway between those of the film's equilibria with its two neighbouring solids. In rev-vdW-DF2's tests of this slab with Cl, CO and an adatom, a finer k-mesh than the energies' moved an energy of adsorption by up to 0.007 eV (0.4%), a wider cell (where the site was the same) by 0.01 eV (0.6%), and more held layers by 0.05 eV (2.7%), where the percentages are of those energies' mean size. The clean slab has no moment in rev-vdW-DF2, but r²SCAN+rVV10 has a magnetic state that is 1 meV an atom lower, which isn't used.", "method": "Plane-wave PAW DFT in our DFT code. rev-vdW-DF2 made the structures and vibrations, from starts that learned potentials proposed, and r²SCAN+rVV10, optB88-vdW and RPBE are single points on those structures. optB88-vdW is close kin to rev-vdW-DF2, so their agreement shows little, and RPBE has no dispersion, so it binds large fragments too weakly. A star marks what is adsorbed. Each fragment is alone in its cell on a clean face, where a film that grows is crowded and rough. Energies are electronic, with no zero-point energy unless they say so. The slab is Al32Ru32, with its lowest 32 atoms held, in a cell of 1.01 nm² by 25 Å, with a dipole correction. Its k-mesh is 2×2 shifted for structures and 3×3 for energies, which are extrapolated from a Gaussian smearing of 0.2 eV. Each energy had a search for lower electronic states. rev-vdW-DF2's also tested for a magnet, and the other methods have spin only where it found one. Wavenumbers are with the slab held still, so by the reduced mass the stretch of a bond to one of its atoms is too low, by up to about half where that atom is much the lighter. Reactants and products are each at their lowest found, and apart, from runs that aren't among those timed here. Atoms count as bonded within 1.22 times the sum of their covalent radii plus 0.1 Å, and hollows of different stacking aren't told apart.", "search": "The learned potential PET-MAD began 18 scans and 40 guesses with the bonds half made, and refined the lowest, which it also tried at 24 other places. Another learned potential climbed from 32 copies of the lowest tops. DFT tried 3 of the lowest paths, and a lower one may exist. Moves between sites and conformers are taken to be faster than the step. One calculator jumped between all these structures, which is the likely cause of any warning on its trajectory's energy.", "known_errors": ["Against 15 barriers of small molecules on Ru, Rh, Ir and NiAl, derived from measurements (three are those of functionals that match molecular beams, one of them RPBE), the mean absolute error was 0.41 eV (46% of the mean size) in rev-vdW-DF2, 0.50 (55%) in r²SCAN+rVV10, 0.35 (39%) in optB88-vdW and 0.16 (18%) in RPBE. On average rev-vdW-DF2 put the 7 from the gas 0.56 eV (77%) too low, the 5 splittings on the surface 0.29 eV (31%) too low and the 3 recombinations 0.28 eV (22%) too high. In rev-vdW-DF2, 29 differences between them of over 0.2 eV (0.87 on average) were 58% off, and 86% had the right sign. So rev-vdW-DF2 missed our pass mark (0.2 eV and 25%, with differences under 50% off and 85% right in sign). RPBE met it. Trends between faces are barely tested. No measured case had a halogen, a precursor or a large ligand, or was on Mo or a silicide.", "A random 162 steps were searched again on PET-MAD alone, about three times as hard and from another seed. In rev-vdW-DF2 its top was over 0.1 eV lower (about 14% of a typical barrier) in 24, and that much higher in 11. Only 10 of the lower ones were converged saddles that lead to the products, and those were at most 0.5 eV lower.", "As a test of the program alone, VASP made r²SCAN+rVV10 single points on the same structures for 1099 steps of smaller fragments without spin. Its barriers differed from our DFT code's by a mean 0.004 eV (0.6% of their mean size), and by at most 0.03."], "outcome": "The top is a saddle that was converged on DFT's forces, with a negative curvature along its mode. DFT relaxations from its two sides gave the structures before and after it. Those could stop at 0.05 eV/Å, so either may be a shelf and no true minimum.", "top_above_the_reactants_eV": {"rev-vdW-DF2": 0.63, "r²SCAN+rVV10": 0.58, "optB88-vdW": 0.71, "RPBE": 0.78, "range": "0.20 eV, 30% of their mean size (0.13 eV without RPBE)"}, "reaction_energy_eV": {"rev-vdW-DF2": -0.29, "r²SCAN+rVV10": -0.42, "optB88-vdW": -0.2, "RPBE": -0.13, "range": "0.29 eV, 112% of their mean size (0.22 eV without RPBE)", "signs": "agree"}, "rates": {"about": "By transition-state theory, at kT/h over the highest in free energy of the top and the two sides, with no tunnelling, diffusion or count of equivalent paths. Where two fragments meet, a constant is per site, and is to be multiplied by both coverages. The adsorbate's atoms vibrate harmonically on a rigid slab, with imaginary modes and those under 50 cm⁻¹ raised to that, which understates the entropy of what is loosely bound.", "°C": [200, 300, 400], "forward": {"rev-vdW-DF2_zero_point_change_to_the_top_eV": -0.12, "rev-vdW-DF2_prefactor_over_the_top_at_300_°C_per_s": "1.0e+12", "log10_rate_constant_per_s": {"rev-vdW-DF2": [6.6, 7.6, 8.3], "r²SCAN+rVV10": [7.1, 8.0, 8.6], "optB88-vdW": [5.8, 6.9, 7.7], "RPBE": [5.0, 6.2, 7.1], "range": [2.1, 1.8, 1.5], "range_without_RPBE": [1.3, 1.1, 0.9]}}, "backward": {"rev-vdW-DF2_zero_point_change_to_the_top_eV": 0.0, "rev-vdW-DF2_prefactor_over_the_top_at_300_°C_per_s": "4.5e+12", "log10_rate_constant_per_s": {"rev-vdW-DF2": [2.9, 4.6, 5.8], "r²SCAN+rVV10": [2.0, 3.9, 5.2], "optB88-vdW": [3.0, 4.7, 5.9], "RPBE": [2.9, 4.6, 5.8], "range": [1.0, 0.8, 0.7], "range_without_RPBE": [1.0, 0.8, 0.7]}}}, "in_rev-vdW-DF2": {"apart": {"CH3C(C)CH3*": "C to 1 Al and 2 Ru; C to 1 Ru", "CH3C(C)CH2*": "C to 1 Al and 2 Ru; C to 1 Ru (×2)", "H*": "H to 2 Ru"}, "along_the_path": {"before": {"eV_against_the_top_on_the_structures_mesh": -0.62, "parting_C7–H10_Å": 1.1, "bonded": "C to 1 Al and 2 Ru; C to 1 Ru"}, "top": {"eV_against_the_top_on_the_structures_mesh": 0.0, "parting_C7–H10_Å": 1.34, "bonded": "C to 1 Al and 2 Ru; C to 1 Ru (×2); H to 1 Ru"}, "after": {"eV_against_the_top_on_the_structures_mesh": -0.71, "parting_C7–H10_Å": 2.66, "bonded": "C to 1 Al and 2 Ru; C to 1 Ru (×2); H to 1 Al and 2 Ru"}}, "at_the_top": {"bonds_to_the_slab_Å": {"C1–Ru(s)": [1.9, 2.09], "C1–Al(s)": [2.21], "C2–Ru(s)": [2.23], "C7–Ru(s)": [2.35], "H10–Ru(s)": [1.81]}, "own_bonds_Å": {"C1–C2": 1.42, "C2–C3": 1.5, "C2–C7": 1.47, "C7–H10": 1.34}, "bader_charge_e": -0.77, "bader_charges_e": {"C1": -0.76, "C2": -0.06, "C3": 0.02, "C7": -0.1}, "work_function_eV": {"clean": 4.91, "with_it": 4.17}, "d_band_centre_of_the_bonded_atoms_when_clean_eV": -0.83, "largest_move_of_a_slab_atom_Å": 0.32, "wavenumbers_cm-1": "460i 78 100 169 186 237 357 380 462 503 509 622 850 936 983 1000 1079 1139 1230 1328 1349 1413 1414 1429 1518 2923 2973 2982 3012 3048", "structure_Å": "C1 0.00 0.00 1.33; C2 0.95 0.38 2.31; C3 1.69 -0.60 3.17; H4 1.21 -0.65 4.16; H5 2.74 -0.30 3.32; H6 1.67 -1.62 2.74; C7 1.16 1.82 2.52; H8 0.25 2.43 2.65; H9 1.94 2.06 3.26; H10 1.74 2.46 1.49; Al(s) -1.34 1.19 0.03; Ru(s) 1.37 1.18 0.27; Ru(s) -0.45 -1.32 0.03"}}, "run_times": ["a search for a fragment's poses with the learned potential PET-MAD (74 atoms): 518 s on 16 vCPUs (Intel Xeon).", "a search for a step's saddles with the learned potential PET-MAD (74 atoms): 1,169 s on 16 vCPUs (AMD EPYC).", "rev-vdW-DF2 search for a saddle and its ends in our DFT code, with the learned potential PET-MAD choosing the steps, 2 runs (74 atoms): 370 to 686 s each on 16 vCPUs (AMD EPYC).", "rev-vdW-DF2 relaxation of a slab in our DFT code (64 atoms): 22 s on 16 vCPUs (AMD EPYC).", "rev-vdW-DF2 single point on a slab in our DFT code, with a search for lower electronic states, 3 runs (64 to 74 atoms): 15 to 615 s each on 16 vCPUs (AMD EPYC, Intel Xeon).", "r²SCAN+rVV10 single point on a slab in our DFT code, with a search for lower electronic states, 2 runs (64 to 74 atoms): 96 to 202 s each on 16 vCPUs (AMD EPYC, Intel Xeon).", "optB88-vdW single point on a slab in our DFT code, with a search for lower electronic states, 2 runs (64 to 74 atoms): 29 s each on 16 vCPUs (AMD EPYC).", "RPBE single point on a slab in our DFT code, with a search for lower electronic states, 2 runs (64 to 74 atoms): 24 to 26 s each on 16 vCPUs (AMD EPYC).", "searches for saddles and their ends with a learned potential, and not DFT (74 atoms): 23 s on one shared H100.", "rev-vdW-DF2 force constants of an adsorbate by finite differences in our DFT code, 2 runs (74 atoms): 346 to 716 s each on 16 vCPUs (AMD EPYC, Intel Xeon)."]}